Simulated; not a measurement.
{"formula": "C6H12Cl2CuN4O4", "space_group": "P2_1/c", "property": "electric field gradients and quadrupole couplings", "method": {"name": "r²SCAN+rVV10", "program": "dft", "known_error": "In our tests on 74 crystals, none a known magnet or with a U, 83 quadrupole couplings lay typically 10% from the measured ones, but small ones can be far off, and in four salts with nearly degenerate d orbitals Fe's Mössbauer splittings were mostly 1.6 to 3 times too large."}, "notes": ["The gradients are for atoms at rest. Vzz is the tensor's principal value of largest size. A coupling is the size of eQVzz/h, for the isotope's tabulated quadrupole moment Q (Stone, IAEA, INDC(NDS)-0833, 2021). A site's number counts its element's sites in the structure's order.", "The gradients are those of the magnetic state, whose order, uneven filling of the orbitals or slight distortion can give a site a gradient or an asymmetry that the structure's symmetry forbids. Where it makes a site's atoms differ, the largest is given. An NQR line leaves out the hyperfine field of that order, which would split it.", "Our tests had no ²H, and no ¹⁴N in a molecule. Where water or a CH₃, NH₃ or NH₄ group turns, a measured coupling is an average, and can be far smaller.", "The remaining notes are on the crystal's structure and ground state.", "r²SCAN binds monovalent Cu in oxides too weakly against divalent Cu and the metal, by about 0.1 eV for each Cu atom in our test against measurement. So it makes Cu₂O unstable against CuO and Cu, though the real one is stable. r²SCAN binds monovalent Cu in halides too weakly against divalent Cu and the metal, by 0.3 to 0.5 eV for each Cu atom in our tests against measurement. So it makes the real CuCl, CuBr and CuI unstable, and halides with less Cu too stable.", "Without a U, the gap in r²SCAN+rVV10 of a compound with moments on an open d shell can be several times too narrow.", "r²SCAN+rVV10 can choose the wrong magnetic order, or give one to a crystal that really has none."], "caution": "Some of these results are doubtful; see the notes after them.", "values": {"sites": {"Cu": {"Vzz_1e21_V_per_m2": -16.5, "asymmetry": 0.17, "Vzz_axis": "at 87° to its shortest bond (to O)", "isotope": "63Cu", "quadrupole_coupling_size_MHz": 87.7, "highest_NQR_line_MHz": 44.0}, "C1": {"Vzz_1e21_V_per_m2": 3.7, "asymmetry": 0.43}, "C2": {"Vzz_1e21_V_per_m2": 3.69, "asymmetry": 0.37}, "C3": {"Vzz_1e21_V_per_m2": -1.19, "asymmetry": 0.84}, "O1": {"Vzz_1e21_V_per_m2": 10.9, "asymmetry": 0.78, "isotope": "17O", "quadrupole_coupling_size_MHz": 6.75, "highest_NQR_line_MHz": 1.85}, "O2": {"Vzz_1e21_V_per_m2": 10.8, "asymmetry": 0.84, "isotope": "17O", "quadrupole_coupling_size_MHz": 6.67, "highest_NQR_line_MHz": 1.81}, "N1": {"Vzz_1e21_V_per_m2": -5.39, "asymmetry": 0.42, "isotope": "14N", "quadrupole_coupling_size_MHz": 2.66, "highest_NQR_line_MHz": 2.28}, "N2": {"Vzz_1e21_V_per_m2": -5.23, "asymmetry": 0.44, "isotope": "14N", "quadrupole_coupling_size_MHz": 2.58, "highest_NQR_line_MHz": 2.22}, "H1": {"Vzz_1e21_V_per_m2": 3.1, "asymmetry": 0.15, "isotope": "2H", "quadrupole_coupling_size_MHz": 0.214, "highest_NQR_line_MHz": 0.169}, "H2": {"Vzz_1e21_V_per_m2": 3.18, "asymmetry": 0.18, "isotope": "2H", "quadrupole_coupling_size_MHz": 0.22, "highest_NQR_line_MHz": 0.175}, "H3": {"Vzz_1e21_V_per_m2": 3.12, "asymmetry": 0.16, "isotope": "2H", "quadrupole_coupling_size_MHz": 0.216, "highest_NQR_line_MHz": 0.17}, "H4": {"Vzz_1e21_V_per_m2": 2.59, "asymmetry": 0.09, "isotope": "2H", "quadrupole_coupling_size_MHz": 0.179, "highest_NQR_line_MHz": 0.138}, "H5": {"Vzz_1e21_V_per_m2": 3.13, "asymmetry": 0.16, "isotope": "2H", "quadrupole_coupling_size_MHz": 0.216, "highest_NQR_line_MHz": 0.171}, "H6": {"Vzz_1e21_V_per_m2": 2.57, "asymmetry": 0.04, "isotope": "2H", "quadrupole_coupling_size_MHz": 0.178, "highest_NQR_line_MHz": 0.135}, "Cl": {"Vzz_1e21_V_per_m2": -1.89, "asymmetry": 0.52, "isotope": "35Cl", "quadrupole_coupling_size_MHz": 3.74, "highest_NQR_line_MHz": 1.95}}}, "structure": {"cell": {"a": 8.265, "b": 7.292, "c": 10.769, "beta": 119.3}, "sites": [["Cu", "2a", 0, 0, 0], ["C", "4e", 0.166, 0.1748, 0.4576], ["C", "4e", 0.2162, 0.0278, 0.8603], ["C", "4e", 0.2991, 0.2025, 0.9404], ["O", "4e", 0.0515, 0.238, 0.4922], ["O", "4e", 0.1012, 0.5669, 0.3771], ["N", "4e", 0.1809, -0.0023, 0.443], ["N", "4e", 0.2757, 0.5267, 0.273], ["H", "4e", 0.0973, 0.5921, 0.9578], ["H", "4e", 0.2571, 0.5464, 0.8977], ["H", "4e", 0.2493, 0.6574, 0.2336], ["H", "4e", 0.3712, 0.2227, 0.3943], ["H", "4e", 0.3801, 0.0403, 0.7669], ["H", "4e", 0.4005, 0.1618, 0.0497], ["Cl", "4e", 0.3491, 0.5591, 0.731]], "relaxed_in": "r²SCAN+rVV10", "starting_structure": "a measured one from the Crystallography Open Database"}, "ground_state": {"method": "r²SCAN+rVV10", "program": "dft", "energy_above_hull_meV_per_atom": 103, "magnetic_order": "ferromagnetic", "kind_of_order_is_decided_in_this_method": false}, "notes_on_the_results": {"notes": ["By Löwdin's projections, Cu's d orbitals hold 9.26 electrons, and dxy + dx²−y² − (dxz + dyz)/2 − dz² is −0.65, with z along the axis of Vzz. These counts move charge from anions to cations, so they compare only between sites with like neighbours, and to about 0.03 electron. A positive imbalance makes Vzz more positive, but uneven p orbitals, which aren't counted, often outweigh it.", "Where the asymmetry is near 1, Vzz's sign and axis say little.", "The remaining notes are on the crystal's structure and ground state.", "The magnetic order is undecided, since the lowest states are too close to rank with confidence."]}, "run_times": {"this_property": ["r²SCAN+rVV10 single point with electric field gradients (58 atoms, 72 k-points, spin-polarised): 36 s on 16 vCPUs (AMD EPYC).", "r²SCAN+rVV10 single point (58 atoms, 72 k-points, spin-polarised): 2.6 min on 16 vCPUs (Intel Xeon).", "Together these used 51 vCPU-minutes."]}}